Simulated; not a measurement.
{"formula": "La3Mo4O16F", "space_group": "P-1", "property": "point defect", "of": {"defect": "Cl on O's site", "site": ["O", "2i", 0.4505, 0.8272, 0.0001]}, "method": {"name": "r²SCAN supercell at one k-point, searched from several starting structures in PBEsol, corrected for its size, and set against HSE06's band edges", "program": "VASP 6.6.1, with our DFT code for the band edges and the permittivity, and pydefect 0.10.1 for the correction"}, "notes": ["Charges from +1 to −1 were calculated, in a supercell of 96 atoms whose images lie 9.4 Å apart. There, at one mean-value k-point, away from Γ, VASP relaxed 13 defect structures with PBEsol, and then, with r²SCAN, the best at each charge that the defect held. A relaxation stops, often at its first step in the second functional, once it is predicted to gain under 4 meV more in the first or 8 meV in the second, and that gain is counted. One that runs out of steps may have up to 50 meV left. The size correction (after Kumagai and Oba) uses a static permittivity of 11.8 to 14.1 by axis. Of three sites it is on the one that is lowest at a charge of +1, by 0.29 and 0.36 eV in PBEsol. Its other charges were started only there, and on another site its levels may differ. Of the 16 sites that O has, only three were calculated.", "Each charge's spin was chosen at a k-point that splits degenerate levels, and in PBEsol unless another came close there, so a higher one may be the true one. Only the nearest neighbours are listed, so longer bonds may be left out. In such a compound of Mo, HSE06's gap may be too wide as well as too narrow, and the levels' depths err with it. The edges' error also passes into the formation energies of charged states, and of those with a shallow or localised carrier.", "The remaining notes are on the crystal's structure and ground state.", "In a wide-gap oxide of Ti, V, Nb, Ta, Mo or W, the gap in r²SCAN is typically 0 to 15% below the measured edge of absorption, by our tests."], "caution": "Some of these results are doubtful; see the notes after them.", "structure": {"cell": {"a": 7.255, "b": 7.461, "c": 14.74, "alpha": 102.36, "beta": 101.33, "gamma": 100.24}, "sites": [["La", "2i", 0.1085, 0.1643, 0.2389], ["La", "2i", 0.2162, 0.7206, 0.3774], ["La", "2i", 0.2797, 0.6555, 0.1052], ["Mo", "2i", 0.1603, 0.4255, 0.8309], ["Mo", "2i", 0.2286, 0.2598, 0.4883], ["Mo", "2i", 0.3089, 0.0918, 0.015], ["Mo", "2i", 0.4003, 0.9246, 0.6715], ["O", "2i", 0.0291, 0.7859, 0.2139], ["O", "2i", 0.0697, 0.2275, 0.5616], ["O", "2i", 0.0915, 0.5448, 0.9321], ["O", "2i", 0.1249, 0.543, 0.7412], ["O", "2i", 0.1429, 0.9613, 0.9081], ["O", "2i", 0.164, 0.4168, 0.4186], ["O", "2i", 0.191, 0.9176, 0.7151], ["O", "2i", 0.2086, 0.0572, 0.3921], ["O", "2i", 0.24, 0.3051, 0.0436], ["O", "2i", 0.2631, 0.9957, 0.1141], ["O", "2i", 0.3346, 0.8928, 0.5466], ["O", "2i", 0.3951, 0.388, 0.8611], ["O", "2i", 0.4349, 0.8498, 0.2765], ["O", "2i", 0.4505, 0.8272, 0.0001], ["O", "2i", 0.4635, 0.3375, 0.5595], ["O", "2i", 0.4752, 0.2444, 0.3], ["F", "2i", 0.2317, 0.4854, 0.2309]], "relaxed_in": "r²SCAN", "starting_structure": "a calculated one from the Materials Project"}, "values": {"host_band_gap_eV": 5.09, "stable_charges": [1, 0], "further_charges_may_be_stable": true, "transition_levels": [{"charges": "+1/0", "above_valence_band_eV": 3.83, "below_conduction_band_eV": 1.26}], "formation_energy_with_fermi_level_at_valence_band_top_eV": {"+1": -1.77, "0": 2.06}, "formation_energy_with_fermi_level_in_mid_gap_eV": 0.77, "growth_for_these_energies": {"favours_the_defect": "most", "chemical_potentials_from_elements_at_0_K_eV": {"Cl": -1.51, "O": -2.12}, "in_equilibrium_with": ["the phases into which the crystal would decompose, in its place", "solid La₂Mo₃O₁₂ from the Materials Project", "solid MoO₂ from the Materials Project", "solid LaMoO₄Cl from the Materials Project"]}, "unpaired_electrons": {"+1": 0, "0": 1}, "capture_of_a_carrier": {"charge_before": 0, "captures": "hole", "zero_phonon_line_eV": 3.83, "relaxation_energy_eV": 1.24, "mean_phonon_energy_meV": 68, "huang_rhys_factor": null, "classical_barrier_to_nonradiative_capture_eV": 1.36, "emission_peak_if_radiative_eV": 2.59, "emission_width_at_300_K_eV": 0.73}}, "ground_state": {"method": "r²SCAN", "program": "our DFT code", "energy_above_hull_meV_per_atom": 8, "magnetic_order": "none"}, "notes_on_the_results": {"notes": ["Aligned by the mean electrostatic potential, HSE06's valence-band top lies 0.69 eV below r²SCAN's, and its conduction-band bottom 0.40 eV above r²SCAN's, whose gap is 4.00 eV with the supercell's settings. Unless it is said below, a deep level stays put while those edges move, so its depth changes by that edge's shift.", "At a charge of +1, it has 3 Mo at 2.36 to 2.90 Å, 3 O at 2.74 to 2.78 Å and 1 La at 3.04 Å, where O had 2 Mo at 1.81 to 2.37 Å, 3 O at 2.55 to 2.89 Å and 1 La at 2.57 Å, and lies 0.8 Å off the site. At a charge of 0, with one unpaired electron and 76% of the atoms' spin on one Mo, it has 3 Mo at 2.35 to 2.94 Å, 2 O at 2.74 to 2.85 Å and 1 La at 2.98 Å, where O had 2 Mo at 1.81 to 2.37 Å, 2 O at 2.55 to 2.89 Å and 1 La at 2.57 Å, and lies 0.8 Å off the site, and one O atom has moved 0.8 Å off its site. At a charge of −1, with two unpaired electrons and 61% of the atoms' spin on one Mo, it has 3 Mo at 2.41 to 2.81 Å, 3 O at 2.74 to 2.89 Å and 1 La at 3.09 Å, where O had 2 Mo at 1.81 to 2.37 Å, 3 O at 2.55 to 2.89 Å and 1 La at 2.57 Å, and lies 0.9 Å off the site.", "These energies put the crystal 8 meV per atom above its competing phases of other formulas, which is within the functional's error, so it is taken as level with them, which narrows the chemical potentials' range or fixes them.", "At a charge of 0 the defect can capture a hole from the valence-band top, which frees 3.83 eV. The atoms then move, by 5.1 amu^½ Å in mass-weighted distance, and give 1.24 eV to phonons, so the emission peaks at 2.59 eV. Of that relaxation, 0.33 eV is the correction for the cell's size, mostly for the ions' polarisation beyond it. The motion and its forces are only those within the cell. By the forces that set off that motion, the phonons' mean energy is 68 meV, and so the Huang–Rhys factor is 18. That makes the band 0.68 eV wide at half its height in the cold, and 0.73 eV at 300 K. The two states' parabolas cross 1.4 eV up, which is the classical barrier to capture without light. Any error in HSE06's gap passes into these energies. Stiff modes rule the phonons' mean energy, and far softer ones the atoms' motion, so that Huang–Rhys factor can't be trusted. The hole is taken from its band's edge, though by this method it first traps itself in this crystal, by 1.06 eV, which would lower the zero-phonon line by as much. In our tests in GaN, this method's emission peaks were 0.15 to 0.9 eV too low.", "The spin isn't settled, since with no unpaired electrons the charge of −1 lies only about 0.05 eV higher than with two.", "At a charge of −1, but for the move of the conduction-band bottom to HSE06's, electrons are bound hardly more deeply than in the perfect crystal, if at all, and may lie on the host. So that charge isn't counted. Whether a charge more negative than 0 is stable isn't known, since that turns on an energy that this method can't give.", "These numbers aren't settled, and are only for information. With the Fermi level at the valence-band top, the formation energy came out at 6.75 eV at a charge of −1. Counted from the valence-band top, the runs put the level (0/−1) at 4.69 eV.", "Cl₂, F₂ and O₂ are taken as no richer than at 1000 K and 1 bar, and all else is at 0 K. With the Fermi level less than 1.77 eV above the valence-band top its energy is below zero, so it would form until it had pushed the Fermi level back. The supercell's shape and volume were held, and the strain around this Cl reaches its images, so the formation energies may be too high or too low."], "on_the_method": {"known_error": "Twenty donors' levels were 0.15 eV from measured ones on average, but the seven deeper than 0.1 eV were 0.4 off and the worst 1.4; formation energies were 0.5 eV off for Schottky and Frenkel pairs, nearly all in halides, and a like calculation of neutral oxygen vacancies was 0.8 eV off."}}, "run_times": {"this_property": ["Our DFT code, r²SCAN single point (48 atoms, 18 k-points): 17 s on 16 vCPUs (AMD EPYC).", "Our DFT code, HSE06 single point with band energies (48 atoms, 8 k-points, bands at 5 k-points): 8.1 min on 32 vCPUs (AMD EPYC).", "Our DFT code, r²SCAN single point with band energies (48 atoms, 32 k-points, bands at 4 k-points): 11 s on 16 vCPUs (AMD EPYC).", "Our DFT code, r²SCAN DFPT Γ-point phonons, permittivity and Born charges with their ground state (48 atoms, 18 k-points, further k-points of its own for the field's response): 5.0 min on 16 vCPUs (AMD EPYC).", "pydefect, finite-size charge corrections, 15 runs: 2 to 4 s each on 4 vCPUs (AMD EPYC), summing to 42 s.", "Its runs, timed or not, include those on the perfect crystal, and any on an element, but not those behind its hull of competing phases."]}}